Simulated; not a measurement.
{"title": "AsH₃ forming from AsH₂ and a neighbouring AsH, on bare GaAs(110) (after 3 HF)", "sort": "an anion's removal by a neighbour's proton", "process": "chemical etching, by neutral molecules or atoms in a vacuum, with no ions, light or solvent", "equation": "*AsH₂ + *AsH → *As + AsH₃(g)", "notation": "A star marks an atom that is bound to the rest of the solid, a dot a dangling bond, and (g) one molecule or atom in the gas.", "surface": "bare GaAs(110). The surface had already been through *Ga + *As + HF(g) → *Ga–F + *As–H. Then came *Ga + *AsH + HF(g) → *Ga–F + *AsH–H. Then came *Ga + *As + HF(g) → *Ga–F + *As–H. Each earlier step gave the lowest such product that a search found, whatever its barrier. Their halogens were then tried in other places nearby, which gave the lower form from which the energies count. Paths were sought from the form before that move.", "series": [{"series": "An anion takes a neighbour's proton and leaves (the earlier steps: 3 × HF)", "what_changes": "the surface and its site", "here": "bare GaAs(110); AsH₂"}], "method": {"slab": "The slab was cut from the bulk crystal, with 5 atomic layers and a bare, relaxed back. The lowest 2 are held. For this record DFT relaxed all but the 24 held atoms of the slab's 66 (Ga₃₀As₃₀H₃F₃), in a periodic cell of 11.98 by 11.30 Å at 90° (1.35 nm²) that is 25 Å high. The cell's sides and the held atoms' places were set beforehand, with our DFT code, another plane-wave PAW code.", "dft": "Plane-wave PAW DFT in VASP 6.6.1, with a cutoff of 500 eV, a 2×2 mesh of k-points shifted from Γ by 0.5 and 0.5 of a step, Gaussian smearing of 0.01 eV and a dipole correction. Each gas is one molecule in a box, at the same cutoff. The PAW datasets are VASP's As_GW, As_d, F_GW_new, Ga_d and H_GW, whose projectors are applied in real space on slabs. Of an element's two, the one with the d shell as valence is for its atoms in the bonds that the search named, those that leave, those bound to N, O or F before the step, and a gas's. Structures were converged on r²SCAN+rVV10's own forces, to 0.045 eV/Å unless a doubt says otherwise, by our optimiser, in which a learned potential only chooses the next point. Each energy is then a single point from a fresh start, with its total moment held at a whole number. Where a closed shell on a slab had orbitals that polarise easily, or a narrow gap, a start with opposed moments was tried too, and a triplet if that won, if the gap was narrow or, in r²SCAN+rVV10, if one atom had filled and empty levels close together. A molecule with a small gap was tried at other total moments. Other methods began from r²SCAN+rVV10's moments, and on a slab kept an open shell's total. The lowest state is given, and that search can miss a lower one. The values in HSE06-D3(BJ), rev-vdW-DF2 and RPBE are such single points on r²SCAN+rVV10's structures, and not those methods' own minima or saddles. RPBE has no dispersion term, so can put a state that dispersion binds, as it does a large adsorbed molecule, far too high. Short launches in RPBE start each run, seed its spins, and print the charges of r²SCAN+rVV10's orbitals, which they then hold still. Their energies and forces, of which VASP can warn, aren't used. HSE06's exact exchange is on VASP's coarser grid (PRECFOCK = Fast), which by an estimate puts about 1% of such cases off by 0.02 to 0.05 eV, or over 10% of a small value.", "search": "Paths were searched with the potential PET-MAD (PET-MAD-S 1.6, learned from r²SCAN without spin), with D3(BJ) added. From 1 choice of reacting atoms it relaxed 97 poses with the bonds half made, tried to climb from 3 of them to saddles, and drove the bonds from 10 other starts, and found 13 paths, repeats included. 5 of the lowest paths were then tried in DFT. The record gives the lowest, preferring those without side reactions. Each saddle has a negative curvature in DFT, and was followed down on both sides. A lower path, or another reaction altogether, may exist. Beside those counts, a second search from 23 new starts, with another learned potential, offered DFT two further paths. The path that is given came from it. The lowest product was also sought by a second search, from new starts.", "zero_point_terms": "They are harmonic, from the vibrations of 10 atoms at and around the reacting bonds, with all the others held. DFT's are from central differences of 0.03 Å, which soften the turning of an X–H, so that a free H₂'s or HF's reads up to about 200i cm⁻¹. "}, "known_errors": ["This sort of step hasn't been checked against measurements. Where 17 saddles from the same search were set against experiments, mostly for small molecules on silicon and metals, r²SCAN+rVV10's energy from the gas was off by 0.38 eV on average (70% of their mean size), and too low in 16. These checks, and any counts of repeated searches, are from calculations in our DFT code, another code. The quickest 26 of 28 steps that were searched afresh in both codes had the same sort of outcome, though in one a search found only a part of the path. Their r²SCAN+rVV10 barriers and other energies differed by a mean 0.018 eV (under 2%), and by at most 0.05 eV but for two reaction energies (0.13 and 0.28 eV), whose searches probably found different products. The other 2 weren't compared.", "In a random 44 steps with a whole barrier, a harder search from another seed moved that by a mean 0.04 eV (3%), and lowered no highest saddle by over 0.05 eV, but in two it found only a barrier 0.3 or 0.5 eV (5 or 48%) higher. Of eight with a partial or stray path, it lowered one by 1.05 eV (75% of those barriers' mean). Of 11 with no barrier, it gave a saddle in one. ", "Energies are electronic ones, extrapolated to no smearing, with no zero-point, thermal or entropy terms and no spin–orbit coupling. They hold for this slab and coverage, and the slab's size wasn't varied for this case.", "A surface that earlier steps prepared may not be in its lowest form. "], "doubts": ["Some of these results are doubtful; see the notes after them."], "reacting_bonds": {"mechanism_searched": "A proton moves from AsH to AsH₂, which leaves as AsH₃.", "site_and_mechanism": "directly", "bonds_to_form": ["As55–H66"], "bonds_to_break": ["As57–H66"], "bonds_free_to_break_or_stay": ["As55–Ga51"]}, "outcome": "One saddle was found on the path. ", "values": [{"quantity": "barrier, for a later part of the step", "definition": "The energy of the saddle less that of the surface before the step. The path itself starts 0.27 eV above the latter, and no barrier between those two was calculated.", "eV": {"HSE06-D3(BJ)": 1.68, "rev-vdW-DF2": 1.39, "RPBE": 0.95}, "zero_point_term_to_add_eV": {"r²SCAN+rVV10": -0.1}}, {"quantity": "reverse barrier, for a part of the step", "definition": "The energy of the saddle less that of the path's end.", "eV": {"r²SCAN+rVV10": 1.17, "HSE06-D3(BJ)": 1.25, "rev-vdW-DF2": 1.13, "RPBE": 1.11}, "agreement": "The slab's 3 methods with dispersion span 0.12 eV, or 10% of r²SCAN+rVV10's value.", "zero_point_term_to_add_eV": {"r²SCAN+rVV10": -0.11}}, {"quantity": "reaction energy", "definition": "The energy of the products apart less that of the surface before the step. It's negative where the step releases energy. The surface after was relaxed from this path's end, and may not be in its lowest form.", "eV": {"r²SCAN+rVV10": 1.53, "HSE06-D3(BJ)": 1.62, "rev-vdW-DF2": 1.1, "RPBE": 0.17}, "agreement": "The slab's 3 methods with dispersion agree on the sign, and span 0.52 eV, or 34% of r²SCAN+rVV10's value. RPBE, without dispersion, has the same sign as r²SCAN+rVV10.", "zero_point_term_to_add_eV": {"r²SCAN+rVV10": -0.07}}, {"quantity": "reaction energy to the lowest product found", "definition": "The same equation's energy, to the lowest product of a separate search over sites and conformers, which a learned potential proposed and DFT relaxed. No path to that product was calculated. This case's series take this value. Its route or site: directly. In it Ga51 is bonded to F61, F63, As57 and As45; As57 is bonded to Ga53, Ga51 and Ga42. The lowest product also has Ga49–F65 and Ga51–F63 formed, and Ga40–F61, Ga49–F63 and Ga53–F65 parted, which its energy includes.", "eV": {"r²SCAN+rVV10": 1.23, "HSE06-D3(BJ)": 1.29, "rev-vdW-DF2": 0.85, "RPBE": -0.11}, "agreement": "The slab's 3 methods with dispersion agree on the sign, and span 0.44 eV, or 36% of r²SCAN+rVV10's value. RPBE, without dispersion, has the opposite sign to r²SCAN+rVV10."}, {"quantity": "reaction energy before anything leaves", "definition": "The energy of the path's end less that of the surface before the step.", "eV": {"r²SCAN+rVV10": 0.49, "HSE06-D3(BJ)": 0.42, "rev-vdW-DF2": 0.26, "RPBE": -0.15}, "agreement": "The slab's 3 methods with dispersion agree on the sign, and span 0.23 eV, or 47% of r²SCAN+rVV10's value. RPBE, without dispersion, has the opposite sign to r²SCAN+rVV10.", "zero_point_term_to_add_eV": {"r²SCAN+rVV10": 0.01}}, {"quantity": "desorption energy of what leaves", "definition": "The energy of the products apart less that of the path's end. It includes the surface's relaxation afterwards, and no barrier to it was searched for. In r²SCAN+rVV10 its surface after the step lies 0.30 eV above the lowest product found, so a better way to the gas may need up to that much less.", "eV": {"r²SCAN+rVV10": 1.04, "HSE06-D3(BJ)": 1.19, "rev-vdW-DF2": 0.84, "RPBE": 0.33}, "agreement": "The slab's 3 methods with dispersion agree on the sign, and span 0.35 eV, or 34% of r²SCAN+rVV10's value. RPBE, without dispersion, has the same sign as r²SCAN+rVV10.", "zero_point_term_to_add_eV": {"r²SCAN+rVV10": -0.08}}], "states": {"about": "All of these are r²SCAN+rVV10's, unless a key names another method. An atom's number is its place in the cell, and a bonded neighbour is any atom within about 1.3 times the sum of the covalent radii, which at a saddle can be a mere contact. Energies count from the surface before the step, with any arriving gas far away. An imaginary wavenumber is from DFT's curvature along a direction that the optimiser's model gave, so its size is roughly a lower limit. Stiff vibrations are the harmonic ones above 1300 cm⁻¹, of the atoms around the reacting bonds alone. A slab's gap and edges are those of the whole thin slab at its k-points, surface states and underside included, so they aren't the material's own. Those points omit Γ, so they can overstate even the slab's gap, and serve only to compare states. Where a molecule has no bound empty level, its LUMO is a state of its box. The dipole is the whole cell's, and is positive where its positive end is on top. Bader's charges are from VASP's smooth valence density, in basins that critic2 found, and in tests lay up to 0.23 e from those of our DFT code (about 6% of Si's, and 10% of H's). ", "in_order": [{"state": "the surface before the step", "is": "a minimum", "energy_eV": 0.0, "lengths_Å": {"As55–H66": 4.67, "As57–H66": 1.51, "As55–Ga51": 2.48}, "stiff_vibrations_per_cm": [2186, 2220, 2269], "bonded_neighbours_Å": {"Ga51": "F61 1.92, As45 2.42, As57 2.43, As55 2.48", "As55": "H62 1.50, H64 1.51, Ga51 2.48, Ga49 2.58", "As57": "H66 1.51, Ga51 2.43, Ga53 2.50, Ga42 2.50", "H66": "As57 1.51"}, "bader_charges_e": {"Ga51": 0.99, "As55": 0.23, "As57": -0.25, "H66": -0.2}, "gap_eV": {"r²SCAN+rVV10": 1.77, "HSE06-D3(BJ)": 2.13}, "band_edges_from_the_vacuum_eV": {"r²SCAN+rVV10": {"highest_filled": -5.36, "lowest_empty": -3.59}, "HSE06-D3(BJ)": {"highest_filled": -5.53, "lowest_empty": -3.4}}, "dipole_e_Å": 0.15}, {"state": "the path's start", "is": "a minimum", "energy_eV": 0.27, "lengths_Å": {"As55–H66": 3.92, "As57–H66": 1.51, "As55–Ga51": 2.4}, "other_bonds_since_the_reactants": "Ga49–F61 and Ga51–F63 formed, and Ga40–F61, Ga49–As55, Ga49–F63 and Ga51–F61 parted"}, {"state": "the saddle", "is": "a saddle", "lengths_Å": {"As55–H66": 1.79, "As57–H66": 1.88, "As55–Ga51": 2.43}, "angles_deg": {"As57–H66–As55": 122, "Ga51–As55–H66": 76}, "imaginary_wavenumber_per_cm": 859, "stiff_vibrations_per_cm": [2139, 2239], "bonded_neighbours_Å": {"Ga51": "F63 2.01, As45 2.39, As55 2.43, As57 2.44", "As55": "H64 1.51, H62 1.52, H66 1.79, Ga51 2.43", "As57": "H66 1.88, Ga42 2.42, Ga51 2.44, Ga53 2.46", "H66": "As55 1.79, As57 1.88"}, "bader_charges_e": {"Ga51": 0.95, "As55": 0.39, "As57": -0.62, "H66": 0.02}, "gap_eV": {"r²SCAN+rVV10": 1.74, "HSE06-D3(BJ)": 2.1}, "dipole_e_Å": -0.13, "other_bonds_since_the_reactants": "Ga49–F61 and Ga51–F63 formed, and Ga40–F61, Ga49–As55, Ga49–F63 and Ga51–F61 parted"}, {"state": "the path's end", "is": "a minimum", "energy_eV": 0.49, "lengths_Å": {"As55–H66": 1.5, "As57–H66": 4.39, "As55–Ga51": 2.54}, "stiff_vibrations_per_cm": [2233, 2265, 2292], "bonded_neighbours_Å": {"Ga51": "F63 2.00, As57 2.38, As45 2.42, As55 2.54", "As55": "H66 1.50, H62 1.50, H64 1.51, Ga51 2.54", "As57": "Ga51 2.38, Ga42 2.41, Ga53 2.47", "H66": "As55 1.50"}, "bader_charges_e": {"Ga51": 0.95, "As55": 0.76, "As57": -0.61, "H66": -0.17}, "gap_eV": {"r²SCAN+rVV10": 1.74, "HSE06-D3(BJ)": 2.1}, "dipole_e_Å": 0.05, "other_bonds_since_the_reactants": "Ga49–F61 and Ga51–F63 formed, and Ga40–F61, Ga49–As55, Ga49–F63 and Ga51–F61 parted"}, {"state": "the surface after the step", "is": "a minimum", "bonded_neighbours_Å": {"Ga51": "F63 1.95, As57 2.34, As45 2.39", "As57": "Ga51 2.34, Ga42 2.46, Ga53 2.50"}, "bader_charges_e": {"Ga51": 0.93, "As57": -0.54}, "gap_eV": {"r²SCAN+rVV10": 1.74, "HSE06-D3(BJ)": 2.1}, "band_edges_from_the_vacuum_eV": {"r²SCAN+rVV10": {"highest_filled": -6.12, "lowest_empty": -4.38}, "HSE06-D3(BJ)": {"highest_filled": -6.31, "lowest_empty": -4.2}}, "dipole_e_Å": -0.43, "other_bonds_since_the_reactants": "Ga49–F61 and Ga51–F63 formed, and Ga40–F61, Ga49–F63 and Ga51–F61 parted"}, {"state": "the leaving gas", "is": "a molecule of AsH₃", "lengths_Å": {"As55–H66": 1.52}, "stiff_vibrations_per_cm": [2181, 2198, 2200], "bonded_neighbours_Å": {"As55": "H62 1.52, H64 1.52, H66 1.52", "H66": "As55 1.52"}, "bader_charges_e": {"As55": 0.73, "H66": -0.24}, "homo_lumo_gap_eV": {"r²SCAN+rVV10": 6.76, "HSE06-D3(BJ)": 6.84}}]}, "structures": {"about": "Positions in Å of the reacting groups and the atoms that hold them, with the vacuum along +z. The minima and saddles are r²SCAN+rVV10's. The slab is periodic in its plane, so two bonded atoms may be printed a cell apart.", "the path's start": "Ga42 10.03 2.87 12.17; As45 7.94 -1.37 12.29; Ga51 7.81 0.16 14.23; Ga53 12.06 0.09 14.21; As55 7.33 -0.27 16.53; As57 9.95 1.39 14.08; H62 6.92 -1.71 16.24; F63 6.42 1.50 13.52; H64 8.80 -0.66 16.67; H66 9.97 2.33 15.27", "the saddle": "Ga42 10.03 2.87 12.26; As45 7.94 -1.44 12.20; Ga51 7.98 0.23 13.91; Ga53 11.97 0.14 14.23; As55 7.91 0.22 16.34; As57 9.97 1.58 14.31; H62 6.81 -0.22 17.29; F63 6.50 1.51 13.46; H64 8.94 -0.84 16.61; H66 9.07 1.52 15.95", "the path's end": "Ga42 10.04 2.79 12.29; As45 7.96 -1.40 12.23; Ga51 8.11 0.35 13.89; Ga53 11.86 0.19 14.23; As55 7.44 -0.66 16.12; As57 9.95 1.74 14.46; H62 6.63 -1.91 16.25; F63 6.52 1.51 13.49; H64 8.71 -1.05 16.83; H66 6.83 0.23 17.15"}, "notes_on_the_results": {"doubts": ["The search met a form of the surface 0.27 eV below the one that it began from, and energies count from the lower. A state that doesn't share that form may be too high by about as much.", "By the path's start As55, F61 and F63 have already moved by over 1 Å, with Ga49–F61 and Ga51–F63 formed, and Ga40–F61, Ga49–As55, Ga49–F63 and Ga51–F61 parted. No saddle was located for that, and one may lie higher."]}, "run_times": ["search for the lowest product with the learned potential PET-MAD and D3(BJ), 4 runs (62 to 66 atoms): 103 to 226 s each on 16 vCPUs (AMD EPYC).", "r²SCAN+rVV10 relaxation in VASP, with the learned potential PET-MAD choosing the steps, 22 runs (60 to 66 atoms): 457 to 8,594 s each on 32 vCPUs (AMD EPYC, Intel Xeon).", "r²SCAN+rVV10 single point in VASP, after a rough start in RPBE, 25 runs (60 to 66 atoms): 308 to 2,386 s each on 32 vCPUs (AMD EPYC, Intel Xeon).", "r²SCAN+rVV10 relaxation of a molecule in VASP, with the learned potential PET-MAD choosing the steps, 3 runs (2 to 4 atoms): 81 to 141 s each on 8 vCPUs (AMD EPYC, Intel Xeon).", "r²SCAN+rVV10 single point of a molecule in VASP, after a rough start in RPBE, 3 runs (2 to 4 atoms): 94 to 125 s each on 8 vCPUs (AMD EPYC, Intel Xeon).", "relaxations with the learned potential PET-MAD and D3(BJ), 3 runs (62 to 66 atoms): 78 to 296 s each on 8 vCPUs (AMD EPYC).", "search for the step's paths with the learned potential PET-MAD and D3(BJ) (66 atoms): 332 s on 16 vCPUs (AMD EPYC).", "starts for a second search with the learned potential PET-MAD and D3(BJ) (66 atoms): 149 s on 8 vCPUs (AMD EPYC).", "searches for saddles and their ends with a learned potential, and not DFT (66 atoms): 10 s on one shared H100.", "single points on a second search's paths with the learned potential PET-MAD and D3(BJ) (66 atoms): 55 s on 4 vCPUs (AMD EPYC).", "r²SCAN+rVV10 search for saddles and their ends in VASP, with the learned potential PET-MAD choosing the steps (66 atoms): 24,075 s on 32 vCPUs (AMD EPYC).", "first guesses at the step's saddles with the learned potential PET-MAD and D3(BJ) (66 atoms): 301 s on 16 vCPUs (AMD EPYC).", "relaxations with a learned potential, and not DFT (62 atoms): 5 s on one shared H100.", "checks of the proposed structures with the learned potential PET-MAD and D3(BJ) (66 atoms): 41 s on 8 vCPUs (AMD EPYC).", "rev-vdW-DF2 single point in VASP, after a rough start in RPBE, 5 runs (62 to 66 atoms): 338 to 1,014 s each on 32 vCPUs (AMD EPYC, Intel Xeon).", "RPBE single point in VASP, after a rough start in RPBE, 5 runs (62 to 66 atoms): 190 to 724 s each on 32 vCPUs (AMD EPYC, Intel Xeon).", "HSE06-D3(BJ) single point in VASP, after a rough start in RPBE, 5 runs (62 to 66 atoms): 2,539 to 4,381 s each on 32 vCPUs (AMD EPYC).", "rev-vdW-DF2 single point of a molecule in VASP, after a rough start in RPBE (4 atoms): 37 s on 8 vCPUs (Intel Xeon).", "RPBE single point of a molecule in VASP, after a rough start in RPBE (4 atoms): 18 s on 8 vCPUs (Intel Xeon).", "HSE06-D3(BJ) single point of a molecule in VASP, after a rough start in RPBE (4 atoms): 23 s on 8 vCPUs (Intel Xeon).", "r²SCAN+rVV10 force constants by finite differences in VASP, 4 runs (62 to 66 atoms): 6,121 to 14,101 s each on 32 vCPUs (AMD EPYC, Intel Xeon).", "r²SCAN+rVV10 force constants by finite differences in VASP (4 atoms): 602 s on 8 vCPUs (Intel Xeon)."]}